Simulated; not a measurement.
{"series": "H at one Si vacancy (at Si149, a vacancy of Si) in a stack of amorphous SiO₂ on amorphous InGaZnO₄, by the number of passivating atoms", "what_changes": "the number of passivating atoms", "about": "These values are gathered from the members' own records, and the series may have further members that aren't given here. A pair of members is compared in the methods that have both. The methods disagree on it if two put it in opposite orders, each by more than any stated margin, and it's otherwise too close to tell if one is within that margin. Signs are counted likewise. A percentage is null where the mean size is within the margin. Agreement between methods doesn't show that they're right.", "quantities": [{"quantity": "the binding energy against the free atoms or radicals, in eV, with the Fermi level at mid-gap in amorphous InGaZnO₄", "methods_and_checks": ["Plane-wave PAW DFT, with waves that fade out about a cutoff of 510 eV and end at 561, the one k-point (¼, ¼, ¼) and 0.01 eV of Gaussian smearing. The meta-GGA r²SCAN and the screened hybrid HSE06 each relaxed all the atoms, at a fixed lattice. The learned potential PET-MAD proposed the forms. Each defect is in its lowest held charge, and a group such as OH is whole unless a note says otherwise. A layer's band edges are calculated apart, in the same functional on a k-mesh, and lined up by the potential at its inner atoms. They are the bulk material's, and lack a thin layer's confinement, though a monolayer's are those of the lone sheet. A crystal's have r²SCAN's shift from spin–orbit coupling, which nothing else has, and a glass's lie in the tails of its bands. Against 10 measured activation energies of H₂'s reaction with dangling bonds and of the H's loss, with zero-point terms, HSE06 was 0.35 eV off on average (16% of their size). That missed our marks, but beat predicting no change between like cases. The others' mean misses were: HISS 0.36 eV (17%), r²SCAN 0.39 eV (18%). At the Si and Ge of a channel, its barriers counted from H₂ in the gas were on average 0.33 eV too low (21%), and its energies to free an H atom 0.48 eV too high (18%). Some of the measured barriers count from H₂ dissolved in the oxide, which could move that first error by 0.1 eV (6%) either way. Those are all in Si, SiGe, SiC or SiO₂, and no other material's, passivant's or step's energy was checked. r²SCAN's anharmonic X–H stretches were on average 2.6% from 12 measured ones, some of them on free surfaces. That failed our check, as it did no better between like cases than predicting no change. Against 10 measured levels of dangling bonds at Si and SiC under SiO₂, HSE06 was 0.58 eV off on average (28% of the gap). That failed our check, as it did no better between like cases than predicting no change. On Si its +1/0 levels were on average 0.31 eV too low (28%), and its 0/−1 levels 0.13 eV too high (12%). On SiC those of a C adatom over a second-layer C, which may not be the measured centre, were 2.01 eV too high (62%). Against 46 measured levels of main-group defects in bulk crystals, placed in the middle of such stacks' channels, HSE06 gave a value for 43, and was 0.13 eV off on average (7% of the gap). That missed our marks, but beat predicting no change between like cases. Against 24 measured levels of transition metals placed likewise, HSE06 was 0.18 eV off on average (13% of the gap). That passed our check. Against 9 measured levels in insulators, which are less surely assigned, HSE06 gave a value for 7, and was 0.54 eV off on average (8% of the insulator's calculated gap), mostly too low. That missed our marks, but beat predicting no change between like cases. Against 36 measured valence offsets at insulators, HSE06 was 0.73 eV off on average (36% of their size), mostly too low. That missed our marks, but beat predicting no change between like cases. HSE06's isotropic hyperfine couplings were a median of 22% from 9 measured ones. That missed our marks, but beat predicting no change between like cases. For amorphous SiO₂ on amorphous InGaZnO₄, the HSE06 barrier for holes from amorphous InGaZnO₄ into amorphous SiO₂, as a mean over its interfaces, is 0.81 eV (51%) under one laboratory's measurement."], "members": [{"member": "H", "note": "At mid-gap HSE06 has the charge +1 when bare, and +1 with the passivant. In HSE06's charge +3 the passivant has left the defect's own atoms, and bonds to O123. In HSE06's charge −2 the passivant has left the defect's own atoms, and bonds to O127. In HSE06's charge −3 the passivant has left the defect's own atoms, and bonds to O127. Bare: In HSE06's charge −3 a neighbouring Zn has moved into the vacant site and left its own, which makes another defect. So a level between such a charge and another joins two different defects. Bare: In HSE06 these atoms have left their sites in the clean stack, by up to 5.2 Å: in charge +2, O107, O194 and O200; in charge +1 and −2, O107 and O194; in charge 0, O107; in charge −4, Zn56, O107 and O194. The energies and levels of such a charge include that rearrangement. Bare: In charge −2 the atoms ended in different forms in HSE06 and r²SCAN, so part of their difference is one of structure. Bare: In HSE06's charge −2, −3 and −4 the stack has rebonded well beyond the defect, and an atom over 5 Å away has moved by over 1 Å. Its energy and levels include that rearrangement. Bare: In HSE06 the far atoms' potential fits the model of charge −3 and −4 poorly, so its correction is less sure. With the passivant: In HSE06's charge −2 and −3 a neighbouring Zn has moved into the vacant site and left its own, which makes another defect. So a level between such a charge and another joins two different defects. With the passivant: In HSE06 these atoms have left their sites in the clean stack, by up to 5.2 Å: in charge +3, O107, O194 and O200; in charge +2, +1 and −1, O107 and O194; in charge 0, O107; in charge −2 and −3, O107, O202 and O245. The energies and levels of such a charge include that rearrangement. With the passivant: In HSE06's charge −1 the stack has rebonded well beyond the defect, and an atom over 5 Å away has moved by over 1 Å. Its energy and levels include that rearrangement. With the passivant: In HSE06 the far atoms' potential fits the model of charge −2 and −3 poorly, so its correction is less sure.", "HSE06": 5.37, "HISS": 5.63, "r²SCAN": 5.19}, {"member": "2 H", "note": "At mid-gap HSE06 has the charge +1 when bare, and +2 with the passivant. Bare: In HSE06's charge −3 a neighbouring Zn has moved into the vacant site and left its own, which makes another defect. So a level between such a charge and another joins two different defects. Bare: In HSE06 these atoms have left their sites in the clean stack, by up to 5.2 Å: in charge +2, O107, O194 and O200; in charge +1 and −2, O107 and O194; in charge 0, O107; in charge −4, Zn56, O107 and O194. The energies and levels of such a charge include that rearrangement. Bare: In charge −2 the atoms ended in different forms in HSE06 and r²SCAN, so part of their difference is one of structure. Bare: In HSE06's charge −2, −3 and −4 the stack has rebonded well beyond the defect, and an atom over 5 Å away has moved by over 1 Å. Its energy and levels include that rearrangement. Bare: In HSE06 the far atoms' potential fits the model of charge −3 and −4 poorly, so its correction is less sure. With the passivant: In HSE06 these atoms have left their sites in the clean stack, by up to 5.0 Å: in charge +2, O107 and O194; in charge +1, 0 and −2, O107. The energies and levels of such a charge include that rearrangement. With the passivant: In HSE06's charge −2 the stack has rebonded well beyond the defect, and an atom over 5 Å away has moved by over 1 Å. Its energy and levels include that rearrangement. With the passivant: In HSE06 the far atoms' potential fits the model of charge −2 poorly, so its correction is less sure.", "HSE06": 9.01, "HISS": 9.37, "r²SCAN": 9.03}, {"member": "3 H", "note": "At mid-gap HSE06 has the charge +1 when bare, and +1 with the passivant. Bare: In HSE06's charge −3 a neighbouring Zn has moved into the vacant site and left its own, which makes another defect. So a level between such a charge and another joins two different defects. Bare: In HSE06 these atoms have left their sites in the clean stack, by up to 5.2 Å: in charge +2, O107, O194 and O200; in charge +1 and −2, O107 and O194; in charge 0, O107; in charge −4, Zn56, O107 and O194. The energies and levels of such a charge include that rearrangement. Bare: In charge −2 the atoms ended in different forms in HSE06 and r²SCAN, so part of their difference is one of structure. Bare: In HSE06's charge −2, −3 and −4 the stack has rebonded well beyond the defect, and an atom over 5 Å away has moved by over 1 Å. Its energy and levels include that rearrangement. Bare: In HSE06 the far atoms' potential fits the model of charge −3 and −4 poorly, so its correction is less sure. With the passivant: In HSE06 these atoms have left their sites in the clean stack, by up to 4.9 Å: in charge +3, O107 and O194; in charge +2, O107; in charge +1, In30 and O245; in charge 0, In30; in charge −1, O107 and O245. The energies and levels of such a charge include that rearrangement. With the passivant: In charge +2 the atoms ended in different forms in HSE06 and r²SCAN, so part of their difference is one of structure. With the passivant: In HSE06 the far atoms' potential fits the model of charge −1 poorly, so its correction is less sure.", "HSE06": 12.58, "HISS": 13.29, "r²SCAN": 13.24}, {"member": "4 H", "note": "At mid-gap HSE06 has the charge +1 when bare, and 0 with the passivant. Bare: In HSE06's charge −3 a neighbouring Zn has moved into the vacant site and left its own, which makes another defect. So a level between such a charge and another joins two different defects. Bare: In HSE06 these atoms have left their sites in the clean stack, by up to 5.2 Å: in charge +2, O107, O194 and O200; in charge +1 and −2, O107 and O194; in charge 0, O107; in charge −4, Zn56, O107 and O194. The energies and levels of such a charge include that rearrangement. Bare: In charge −2 the atoms ended in different forms in HSE06 and r²SCAN, so part of their difference is one of structure. Bare: In HSE06's charge −2, −3 and −4 the stack has rebonded well beyond the defect, and an atom over 5 Å away has moved by over 1 Å. Its energy and levels include that rearrangement. Bare: In HSE06 the far atoms' potential fits the model of charge −3 and −4 poorly, so its correction is less sure. With the passivant: In HSE06 these atoms have left their sites in the clean stack, by up to 3.1 Å: in charge +2, O107 and O194. The energies and levels of such a charge include that rearrangement. ", "HSE06": 17.27, "HISS": 17.98, "r²SCAN": 17.77}], "agreement": {"margin": 0.05, "all methods": {"on_each_member's_sign": {"agree": 4, "disagree": 0}, "on_each_pair's_order": {"agree": 6, "disagree": 0}}, "HISS against HSE06": {"on_each_member's_sign": {"agree": 4, "disagree": 0}, "on_each_pair's_order": {"agree": 6, "disagree": 0}, "mean_difference": 0.51, "mean_absolute_difference_as_percent_of_the_mean_size": 4.6, "mean_absolute_difference_in_changes_between_members_as_percent_of_their_mean_size": 4.3}, "r²SCAN against HSE06": {"on_each_member's_sign": {"agree": 4, "disagree": 0}, "on_each_pair's_order": {"agree": 6, "disagree": 0}, "mean_difference": 0.25, "mean_absolute_difference_as_percent_of_the_mean_size": 3.1, "mean_absolute_difference_in_changes_between_members_as_percent_of_their_mean_size": 7.6}}}, {"quantity": "the energy that passivation takes up, in eV, with atoms exchanged with their elements and the Fermi level at mid-gap in amorphous InGaZnO₄", "methods_and_checks": ["Plane-wave PAW DFT, with waves that fade out about a cutoff of 510 eV and end at 561, the one k-point (¼, ¼, ¼) and 0.01 eV of Gaussian smearing. The meta-GGA r²SCAN and the screened hybrid HSE06 each relaxed all the atoms, at a fixed lattice. The learned potential PET-MAD proposed the forms. Each defect is in its lowest held charge, and a group such as OH is whole unless a note says otherwise. A layer's band edges are calculated apart, in the same functional on a k-mesh, and lined up by the potential at its inner atoms. They are the bulk material's, and lack a thin layer's confinement, though a monolayer's are those of the lone sheet. A crystal's have r²SCAN's shift from spin–orbit coupling, which nothing else has, and a glass's lie in the tails of its bands. Against 10 measured activation energies of H₂'s reaction with dangling bonds and of the H's loss, with zero-point terms, HSE06 was 0.35 eV off on average (16% of their size). That missed our marks, but beat predicting no change between like cases. The others' mean misses were: HISS 0.36 eV (17%), r²SCAN 0.39 eV (18%). At the Si and Ge of a channel, its barriers counted from H₂ in the gas were on average 0.33 eV too low (21%), and its energies to free an H atom 0.48 eV too high (18%). Some of the measured barriers count from H₂ dissolved in the oxide, which could move that first error by 0.1 eV (6%) either way. Those are all in Si, SiGe, SiC or SiO₂, and no other material's, passivant's or step's energy was checked. r²SCAN's anharmonic X–H stretches were on average 2.6% from 12 measured ones, some of them on free surfaces. That failed our check, as it did no better between like cases than predicting no change. Against 10 measured levels of dangling bonds at Si and SiC under SiO₂, HSE06 was 0.58 eV off on average (28% of the gap). That failed our check, as it did no better between like cases than predicting no change. On Si its +1/0 levels were on average 0.31 eV too low (28%), and its 0/−1 levels 0.13 eV too high (12%). On SiC those of a C adatom over a second-layer C, which may not be the measured centre, were 2.01 eV too high (62%). Against 46 measured levels of main-group defects in bulk crystals, placed in the middle of such stacks' channels, HSE06 gave a value for 43, and was 0.13 eV off on average (7% of the gap). That missed our marks, but beat predicting no change between like cases. Against 24 measured levels of transition metals placed likewise, HSE06 was 0.18 eV off on average (13% of the gap). That passed our check. Against 9 measured levels in insulators, which are less surely assigned, HSE06 gave a value for 7, and was 0.54 eV off on average (8% of the insulator's calculated gap), mostly too low. That missed our marks, but beat predicting no change between like cases. Against 36 measured valence offsets at insulators, HSE06 was 0.73 eV off on average (36% of their size), mostly too low. That missed our marks, but beat predicting no change between like cases. HSE06's isotropic hyperfine couplings were a median of 22% from 9 measured ones. That missed our marks, but beat predicting no change between like cases. For amorphous SiO₂ on amorphous InGaZnO₄, the HSE06 barrier for holes from amorphous InGaZnO₄ into amorphous SiO₂, as a mean over its interfaces, is 0.81 eV (51%) under one laboratory's measurement."], "members": [{"member": "H", "note": "At mid-gap HSE06 has the charge +1 when bare, and +1 with the passivant. In HSE06's charge +3 the passivant has left the defect's own atoms, and bonds to O123. In HSE06's charge −2 the passivant has left the defect's own atoms, and bonds to O127. In HSE06's charge −3 the passivant has left the defect's own atoms, and bonds to O127. Bare: In HSE06's charge −3 a neighbouring Zn has moved into the vacant site and left its own, which makes another defect. So a level between such a charge and another joins two different defects. Bare: In HSE06 these atoms have left their sites in the clean stack, by up to 5.2 Å: in charge +2, O107, O194 and O200; in charge +1 and −2, O107 and O194; in charge 0, O107; in charge −4, Zn56, O107 and O194. The energies and levels of such a charge include that rearrangement. Bare: In charge −2 the atoms ended in different forms in HSE06 and r²SCAN, so part of their difference is one of structure. Bare: In HSE06's charge −2, −3 and −4 the stack has rebonded well beyond the defect, and an atom over 5 Å away has moved by over 1 Å. Its energy and levels include that rearrangement. Bare: In HSE06 the far atoms' potential fits the model of charge −3 and −4 poorly, so its correction is less sure. With the passivant: In HSE06's charge −2 and −3 a neighbouring Zn has moved into the vacant site and left its own, which makes another defect. So a level between such a charge and another joins two different defects. With the passivant: In HSE06 these atoms have left their sites in the clean stack, by up to 5.2 Å: in charge +3, O107, O194 and O200; in charge +2, +1 and −1, O107 and O194; in charge 0, O107; in charge −2 and −3, O107, O202 and O245. The energies and levels of such a charge include that rearrangement. With the passivant: In HSE06's charge −1 the stack has rebonded well beyond the defect, and an atom over 5 Å away has moved by over 1 Å. Its energy and levels include that rearrangement. With the passivant: In HSE06 the far atoms' potential fits the model of charge −2 and −3 poorly, so its correction is less sure.", "HSE06": -3.1, "HISS": -3.37, "r²SCAN": -2.86}, {"member": "2 H", "note": "At mid-gap HSE06 has the charge +1 when bare, and +2 with the passivant. Bare: In HSE06's charge −3 a neighbouring Zn has moved into the vacant site and left its own, which makes another defect. So a level between such a charge and another joins two different defects. Bare: In HSE06 these atoms have left their sites in the clean stack, by up to 5.2 Å: in charge +2, O107, O194 and O200; in charge +1 and −2, O107 and O194; in charge 0, O107; in charge −4, Zn56, O107 and O194. The energies and levels of such a charge include that rearrangement. Bare: In charge −2 the atoms ended in different forms in HSE06 and r²SCAN, so part of their difference is one of structure. Bare: In HSE06's charge −2, −3 and −4 the stack has rebonded well beyond the defect, and an atom over 5 Å away has moved by over 1 Å. Its energy and levels include that rearrangement. Bare: In HSE06 the far atoms' potential fits the model of charge −3 and −4 poorly, so its correction is less sure. With the passivant: In HSE06 these atoms have left their sites in the clean stack, by up to 5.0 Å: in charge +2, O107 and O194; in charge +1, 0 and −2, O107. The energies and levels of such a charge include that rearrangement. With the passivant: In HSE06's charge −2 the stack has rebonded well beyond the defect, and an atom over 5 Å away has moved by over 1 Å. Its energy and levels include that rearrangement. With the passivant: In HSE06 the far atoms' potential fits the model of charge −2 poorly, so its correction is less sure.", "HSE06": -4.48, "HISS": -4.85, "r²SCAN": -4.36}, {"member": "3 H", "note": "At mid-gap HSE06 has the charge +1 when bare, and +1 with the passivant. Bare: In HSE06's charge −3 a neighbouring Zn has moved into the vacant site and left its own, which makes another defect. So a level between such a charge and another joins two different defects. Bare: In HSE06 these atoms have left their sites in the clean stack, by up to 5.2 Å: in charge +2, O107, O194 and O200; in charge +1 and −2, O107 and O194; in charge 0, O107; in charge −4, Zn56, O107 and O194. The energies and levels of such a charge include that rearrangement. Bare: In charge −2 the atoms ended in different forms in HSE06 and r²SCAN, so part of their difference is one of structure. Bare: In HSE06's charge −2, −3 and −4 the stack has rebonded well beyond the defect, and an atom over 5 Å away has moved by over 1 Å. Its energy and levels include that rearrangement. Bare: In HSE06 the far atoms' potential fits the model of charge −3 and −4 poorly, so its correction is less sure. With the passivant: In HSE06 these atoms have left their sites in the clean stack, by up to 4.9 Å: in charge +3, O107 and O194; in charge +2, O107; in charge +1, In30 and O245; in charge 0, In30; in charge −1, O107 and O245. The energies and levels of such a charge include that rearrangement. With the passivant: In charge +2 the atoms ended in different forms in HSE06 and r²SCAN, so part of their difference is one of structure. With the passivant: In HSE06 the far atoms' potential fits the model of charge −1 poorly, so its correction is less sure.", "HSE06": -5.78, "HISS": -6.5, "r²SCAN": -6.24}, {"member": "4 H", "note": "At mid-gap HSE06 has the charge +1 when bare, and 0 with the passivant. Bare: In HSE06's charge −3 a neighbouring Zn has moved into the vacant site and left its own, which makes another defect. So a level between such a charge and another joins two different defects. Bare: In HSE06 these atoms have left their sites in the clean stack, by up to 5.2 Å: in charge +2, O107, O194 and O200; in charge +1 and −2, O107 and O194; in charge 0, O107; in charge −4, Zn56, O107 and O194. The energies and levels of such a charge include that rearrangement. Bare: In charge −2 the atoms ended in different forms in HSE06 and r²SCAN, so part of their difference is one of structure. Bare: In HSE06's charge −2, −3 and −4 the stack has rebonded well beyond the defect, and an atom over 5 Å away has moved by over 1 Å. Its energy and levels include that rearrangement. Bare: In HSE06 the far atoms' potential fits the model of charge −3 and −4 poorly, so its correction is less sure. With the passivant: In HSE06 these atoms have left their sites in the clean stack, by up to 3.1 Å: in charge +2, O107 and O194. The energies and levels of such a charge include that rearrangement. ", "HSE06": -8.21, "HISS": -8.94, "r²SCAN": -8.44}], "agreement": {"margin": 0.05, "all methods": {"on_each_member's_sign": {"agree": 4, "disagree": 0}, "on_each_pair's_order": {"agree": 6, "disagree": 0}}, "HISS against HSE06": {"on_each_member's_sign": {"agree": 4, "disagree": 0}, "on_each_pair's_order": {"agree": 6, "disagree": 0}, "mean_difference": -0.522, "mean_absolute_difference_as_percent_of_the_mean_size": 9.7, "mean_absolute_difference_in_changes_between_members_as_percent_of_their_mean_size": 10.4}, "r²SCAN against HSE06": {"on_each_member's_sign": {"agree": 4, "disagree": 0}, "on_each_pair's_order": {"agree": 6, "disagree": 0}, "mean_difference": -0.0825, "mean_absolute_difference_as_percent_of_the_mean_size": 4.9, "mean_absolute_difference_in_changes_between_members_as_percent_of_their_mean_size": 14.7}}}, {"quantity": "the level +3/+2 with the passivant, in eV over the valence edge of amorphous InGaZnO₄", "methods_and_checks": ["Plane-wave PAW DFT, with waves that fade out about a cutoff of 510 eV and end at 561, the one k-point (¼, ¼, ¼) and 0.01 eV of Gaussian smearing. The meta-GGA r²SCAN and the screened hybrid HSE06 each relaxed all the atoms, at a fixed lattice. The learned potential PET-MAD proposed the forms. Each defect is in its lowest held charge, and a group such as OH is whole unless a note says otherwise. A layer's band edges are calculated apart, in the same functional on a k-mesh, and lined up by the potential at its inner atoms. They are the bulk material's, and lack a thin layer's confinement, though a monolayer's are those of the lone sheet. A crystal's have r²SCAN's shift from spin–orbit coupling, which nothing else has, and a glass's lie in the tails of its bands. Against 10 measured activation energies of H₂'s reaction with dangling bonds and of the H's loss, with zero-point terms, HSE06 was 0.35 eV off on average (16% of their size). That missed our marks, but beat predicting no change between like cases. The others' mean misses were: HISS 0.36 eV (17%), r²SCAN 0.39 eV (18%). At the Si and Ge of a channel, its barriers counted from H₂ in the gas were on average 0.33 eV too low (21%), and its energies to free an H atom 0.48 eV too high (18%). Some of the measured barriers count from H₂ dissolved in the oxide, which could move that first error by 0.1 eV (6%) either way. Those are all in Si, SiGe, SiC or SiO₂, and no other material's, passivant's or step's energy was checked. r²SCAN's anharmonic X–H stretches were on average 2.6% from 12 measured ones, some of them on free surfaces. That failed our check, as it did no better between like cases than predicting no change. Against 10 measured levels of dangling bonds at Si and SiC under SiO₂, HSE06 was 0.58 eV off on average (28% of the gap). That failed our check, as it did no better between like cases than predicting no change. On Si its +1/0 levels were on average 0.31 eV too low (28%), and its 0/−1 levels 0.13 eV too high (12%). On SiC those of a C adatom over a second-layer C, which may not be the measured centre, were 2.01 eV too high (62%). Against 46 measured levels of main-group defects in bulk crystals, placed in the middle of such stacks' channels, HSE06 gave a value for 43, and was 0.13 eV off on average (7% of the gap). That missed our marks, but beat predicting no change between like cases. Against 24 measured levels of transition metals placed likewise, HSE06 was 0.18 eV off on average (13% of the gap). That passed our check. Against 9 measured levels in insulators, which are less surely assigned, HSE06 gave a value for 7, and was 0.54 eV off on average (8% of the insulator's calculated gap), mostly too low. That missed our marks, but beat predicting no change between like cases. Against 36 measured valence offsets at insulators, HSE06 was 0.73 eV off on average (36% of their size), mostly too low. That missed our marks, but beat predicting no change between like cases. HSE06's isotropic hyperfine couplings were a median of 22% from 9 measured ones. That missed our marks, but beat predicting no change between like cases. For amorphous SiO₂ on amorphous InGaZnO₄, the HSE06 barrier for holes from amorphous InGaZnO₄ into amorphous SiO₂, as a mean over its interfaces, is 0.81 eV (51%) under one laboratory's measurement."], "members": [{"member": "H", "note": "In HSE06 these two charges are never the lowest together. In HSE06's charge +3 the passivant has left the defect's own atoms, and bonds to O123. In HSE06's charge −2 the passivant has left the defect's own atoms, and bonds to O127. In HSE06's charge −3 the passivant has left the defect's own atoms, and bonds to O127. Bare: In HSE06's charge −3 a neighbouring Zn has moved into the vacant site and left its own, which makes another defect. So a level between such a charge and another joins two different defects. Bare: In HSE06 these atoms have left their sites in the clean stack, by up to 5.2 Å: in charge +2, O107, O194 and O200; in charge +1 and −2, O107 and O194; in charge 0, O107; in charge −4, Zn56, O107 and O194. The energies and levels of such a charge include that rearrangement. Bare: In charge −2 the atoms ended in different forms in HSE06 and r²SCAN, so part of their difference is one of structure. Bare: In HSE06's charge −2, −3 and −4 the stack has rebonded well beyond the defect, and an atom over 5 Å away has moved by over 1 Å. Its energy and levels include that rearrangement. Bare: In HSE06 the far atoms' potential fits the model of charge −3 and −4 poorly, so its correction is less sure. With the passivant: In HSE06's charge −2 and −3 a neighbouring Zn has moved into the vacant site and left its own, which makes another defect. So a level between such a charge and another joins two different defects. With the passivant: In HSE06 these atoms have left their sites in the clean stack, by up to 5.2 Å: in charge +3, O107, O194 and O200; in charge +2, +1 and −1, O107 and O194; in charge 0, O107; in charge −2 and −3, O107, O202 and O245. The energies and levels of such a charge include that rearrangement. With the passivant: In HSE06's charge −1 the stack has rebonded well beyond the defect, and an atom over 5 Å away has moved by over 1 Å. Its energy and levels include that rearrangement. With the passivant: In HSE06 the far atoms' potential fits the model of charge −2 and −3 poorly, so its correction is less sure.", "HSE06": 0.36, "HISS": 0.87, "TASK": -0.93, "r²SCAN": -0.7}, {"member": "3 H", "note": "In HSE06 these two charges are never the lowest together. Bare: In HSE06's charge −3 a neighbouring Zn has moved into the vacant site and left its own, which makes another defect. So a level between such a charge and another joins two different defects. Bare: In HSE06 these atoms have left their sites in the clean stack, by up to 5.2 Å: in charge +2, O107, O194 and O200; in charge +1 and −2, O107 and O194; in charge 0, O107; in charge −4, Zn56, O107 and O194. The energies and levels of such a charge include that rearrangement. Bare: In charge −2 the atoms ended in different forms in HSE06 and r²SCAN, so part of their difference is one of structure. Bare: In HSE06's charge −2, −3 and −4 the stack has rebonded well beyond the defect, and an atom over 5 Å away has moved by over 1 Å. Its energy and levels include that rearrangement. Bare: In HSE06 the far atoms' potential fits the model of charge −3 and −4 poorly, so its correction is less sure. With the passivant: In HSE06 these atoms have left their sites in the clean stack, by up to 4.9 Å: in charge +3, O107 and O194; in charge +2, O107; in charge +1, In30 and O245; in charge 0, In30; in charge −1, O107 and O245. The energies and levels of such a charge include that rearrangement. With the passivant: In charge +2 the atoms ended in different forms in HSE06 and r²SCAN, so part of their difference is one of structure. With the passivant: In HSE06 the far atoms' potential fits the model of charge −1 poorly, so its correction is less sure.", "HSE06": 1.18, "HISS": 1.34, "TASK": 1.16, "r²SCAN": 0.12}], "agreement": {"margin": 0.05, "HISS against HSE06": {"on_each_member's_sign": {"agree": 2, "disagree": 0}, "on_each_pair's_order": {"agree": 1, "disagree": 0}, "mean_difference": 0.335, "mean_absolute_difference_as_percent_of_the_mean_size": 43.5, "mean_absolute_difference_in_changes_between_members_as_percent_of_their_mean_size": 42.7}, "TASK against HSE06": {"on_each_member's_sign": {"agree": 1, "disagree": 1}, "on_each_pair's_order": {"agree": 1, "disagree": 0}, "mean_difference": -0.655, "mean_absolute_difference_as_percent_of_the_mean_size": 85.1, "mean_absolute_difference_in_changes_between_members_as_percent_of_their_mean_size": 154.9}, "r²SCAN against HSE06": {"on_each_member's_sign": {"agree": 1, "disagree": 1}, "on_each_pair's_order": {"agree": 1, "disagree": 0}, "mean_difference": -1.06, "mean_absolute_difference_as_percent_of_the_mean_size": 137.7, "mean_absolute_difference_in_changes_between_members_as_percent_of_their_mean_size": 0.0}}}, {"quantity": "the level +3/+1 with the passivant, in eV over the valence edge of amorphous InGaZnO₄", "methods_and_checks": ["Plane-wave PAW DFT, with waves that fade out about a cutoff of 510 eV and end at 561, the one k-point (¼, ¼, ¼) and 0.01 eV of Gaussian smearing. The meta-GGA r²SCAN and the screened hybrid HSE06 each relaxed all the atoms, at a fixed lattice. The learned potential PET-MAD proposed the forms. Each defect is in its lowest held charge, and a group such as OH is whole unless a note says otherwise. A layer's band edges are calculated apart, in the same functional on a k-mesh, and lined up by the potential at its inner atoms. They are the bulk material's, and lack a thin layer's confinement, though a monolayer's are those of the lone sheet. A crystal's have r²SCAN's shift from spin–orbit coupling, which nothing else has, and a glass's lie in the tails of its bands. Against 10 measured activation energies of H₂'s reaction with dangling bonds and of the H's loss, with zero-point terms, HSE06 was 0.35 eV off on average (16% of their size). That missed our marks, but beat predicting no change between like cases. The others' mean misses were: HISS 0.36 eV (17%), r²SCAN 0.39 eV (18%). At the Si and Ge of a channel, its barriers counted from H₂ in the gas were on average 0.33 eV too low (21%), and its energies to free an H atom 0.48 eV too high (18%). Some of the measured barriers count from H₂ dissolved in the oxide, which could move that first error by 0.1 eV (6%) either way. Those are all in Si, SiGe, SiC or SiO₂, and no other material's, passivant's or step's energy was checked. r²SCAN's anharmonic X–H stretches were on average 2.6% from 12 measured ones, some of them on free surfaces. That failed our check, as it did no better between like cases than predicting no change. Against 10 measured levels of dangling bonds at Si and SiC under SiO₂, HSE06 was 0.58 eV off on average (28% of the gap). That failed our check, as it did no better between like cases than predicting no change. On Si its +1/0 levels were on average 0.31 eV too low (28%), and its 0/−1 levels 0.13 eV too high (12%). On SiC those of a C adatom over a second-layer C, which may not be the measured centre, were 2.01 eV too high (62%). Against 46 measured levels of main-group defects in bulk crystals, placed in the middle of such stacks' channels, HSE06 gave a value for 43, and was 0.13 eV off on average (7% of the gap). That missed our marks, but beat predicting no change between like cases. Against 24 measured levels of transition metals placed likewise, HSE06 was 0.18 eV off on average (13% of the gap). That passed our check. Against 9 measured levels in insulators, which are less surely assigned, HSE06 gave a value for 7, and was 0.54 eV off on average (8% of the insulator's calculated gap), mostly too low. That missed our marks, but beat predicting no change between like cases. Against 36 measured valence offsets at insulators, HSE06 was 0.73 eV off on average (36% of their size), mostly too low. That missed our marks, but beat predicting no change between like cases. HSE06's isotropic hyperfine couplings were a median of 22% from 9 measured ones. That missed our marks, but beat predicting no change between like cases. For amorphous SiO₂ on amorphous InGaZnO₄, the HSE06 barrier for holes from amorphous InGaZnO₄ into amorphous SiO₂, as a mean over its interfaces, is 0.81 eV (51%) under one laboratory's measurement."], "members": [{"member": "H", "note": "In HSE06's charge +3 the passivant has left the defect's own atoms, and bonds to O123. In HSE06's charge −2 the passivant has left the defect's own atoms, and bonds to O127. In HSE06's charge −3 the passivant has left the defect's own atoms, and bonds to O127. Bare: In HSE06's charge −3 a neighbouring Zn has moved into the vacant site and left its own, which makes another defect. So a level between such a charge and another joins two different defects. Bare: In HSE06 these atoms have left their sites in the clean stack, by up to 5.2 Å: in charge +2, O107, O194 and O200; in charge +1 and −2, O107 and O194; in charge 0, O107; in charge −4, Zn56, O107 and O194. The energies and levels of such a charge include that rearrangement. Bare: In charge −2 the atoms ended in different forms in HSE06 and r²SCAN, so part of their difference is one of structure. Bare: In HSE06's charge −2, −3 and −4 the stack has rebonded well beyond the defect, and an atom over 5 Å away has moved by over 1 Å. Its energy and levels include that rearrangement. Bare: In HSE06 the far atoms' potential fits the model of charge −3 and −4 poorly, so its correction is less sure. With the passivant: In HSE06's charge −2 and −3 a neighbouring Zn has moved into the vacant site and left its own, which makes another defect. So a level between such a charge and another joins two different defects. With the passivant: In HSE06 these atoms have left their sites in the clean stack, by up to 5.2 Å: in charge +3, O107, O194 and O200; in charge +2, +1 and −1, O107 and O194; in charge 0, O107; in charge −2 and −3, O107, O202 and O245. The energies and levels of such a charge include that rearrangement. With the passivant: In HSE06's charge −1 the stack has rebonded well beyond the defect, and an atom over 5 Å away has moved by over 1 Å. Its energy and levels include that rearrangement. With the passivant: In HSE06 the far atoms' potential fits the model of charge −2 and −3 poorly, so its correction is less sure.", "HSE06": 0.13, "HISS": 0.58, "r²SCAN": -0.78}, {"member": "3 H", "note": "Bare: In HSE06's charge −3 a neighbouring Zn has moved into the vacant site and left its own, which makes another defect. So a level between such a charge and another joins two different defects. Bare: In HSE06 these atoms have left their sites in the clean stack, by up to 5.2 Å: in charge +2, O107, O194 and O200; in charge +1 and −2, O107 and O194; in charge 0, O107; in charge −4, Zn56, O107 and O194. The energies and levels of such a charge include that rearrangement. Bare: In charge −2 the atoms ended in different forms in HSE06 and r²SCAN, so part of their difference is one of structure. Bare: In HSE06's charge −2, −3 and −4 the stack has rebonded well beyond the defect, and an atom over 5 Å away has moved by over 1 Å. Its energy and levels include that rearrangement. Bare: In HSE06 the far atoms' potential fits the model of charge −3 and −4 poorly, so its correction is less sure. With the passivant: In HSE06 these atoms have left their sites in the clean stack, by up to 4.9 Å: in charge +3, O107 and O194; in charge +2, O107; in charge +1, In30 and O245; in charge 0, In30; in charge −1, O107 and O245. The energies and levels of such a charge include that rearrangement. With the passivant: In charge +2 the atoms ended in different forms in HSE06 and r²SCAN, so part of their difference is one of structure. With the passivant: In HSE06 the far atoms' potential fits the model of charge −1 poorly, so its correction is less sure.", "HSE06": 0.9, "TASK": 0.51, "r²SCAN": -0.07}]}, {"quantity": "the level +2/+1 with the passivant, in eV over the valence edge of amorphous InGaZnO₄", "methods_and_checks": ["Plane-wave PAW DFT, with waves that fade out about a cutoff of 510 eV and end at 561, the one k-point (¼, ¼, ¼) and 0.01 eV of Gaussian smearing. The meta-GGA r²SCAN and the screened hybrid HSE06 each relaxed all the atoms, at a fixed lattice. The learned potential PET-MAD proposed the forms. Each defect is in its lowest held charge, and a group such as OH is whole unless a note says otherwise. A layer's band edges are calculated apart, in the same functional on a k-mesh, and lined up by the potential at its inner atoms. They are the bulk material's, and lack a thin layer's confinement, though a monolayer's are those of the lone sheet. A crystal's have r²SCAN's shift from spin–orbit coupling, which nothing else has, and a glass's lie in the tails of its bands. Against 10 measured activation energies of H₂'s reaction with dangling bonds and of the H's loss, with zero-point terms, HSE06 was 0.35 eV off on average (16% of their size). That missed our marks, but beat predicting no change between like cases. The others' mean misses were: HISS 0.36 eV (17%), r²SCAN 0.39 eV (18%). At the Si and Ge of a channel, its barriers counted from H₂ in the gas were on average 0.33 eV too low (21%), and its energies to free an H atom 0.48 eV too high (18%). Some of the measured barriers count from H₂ dissolved in the oxide, which could move that first error by 0.1 eV (6%) either way. Those are all in Si, SiGe, SiC or SiO₂, and no other material's, passivant's or step's energy was checked. r²SCAN's anharmonic X–H stretches were on average 2.6% from 12 measured ones, some of them on free surfaces. That failed our check, as it did no better between like cases than predicting no change. Against 10 measured levels of dangling bonds at Si and SiC under SiO₂, HSE06 was 0.58 eV off on average (28% of the gap). That failed our check, as it did no better between like cases than predicting no change. On Si its +1/0 levels were on average 0.31 eV too low (28%), and its 0/−1 levels 0.13 eV too high (12%). On SiC those of a C adatom over a second-layer C, which may not be the measured centre, were 2.01 eV too high (62%). Against 46 measured levels of main-group defects in bulk crystals, placed in the middle of such stacks' channels, HSE06 gave a value for 43, and was 0.13 eV off on average (7% of the gap). That missed our marks, but beat predicting no change between like cases. Against 24 measured levels of transition metals placed likewise, HSE06 was 0.18 eV off on average (13% of the gap). That passed our check. Against 9 measured levels in insulators, which are less surely assigned, HSE06 gave a value for 7, and was 0.54 eV off on average (8% of the insulator's calculated gap), mostly too low. That missed our marks, but beat predicting no change between like cases. Against 36 measured valence offsets at insulators, HSE06 was 0.73 eV off on average (36% of their size), mostly too low. That missed our marks, but beat predicting no change between like cases. HSE06's isotropic hyperfine couplings were a median of 22% from 9 measured ones. That missed our marks, but beat predicting no change between like cases. For amorphous SiO₂ on amorphous InGaZnO₄, the HSE06 barrier for holes from amorphous InGaZnO₄ into amorphous SiO₂, as a mean over its interfaces, is 0.81 eV (51%) under one laboratory's measurement."], "members": [{"member": "H", "note": "In HSE06 these two charges are never the lowest together. In HSE06's charge +3 the passivant has left the defect's own atoms, and bonds to O123. In HSE06's charge −2 the passivant has left the defect's own atoms, and bonds to O127. In HSE06's charge −3 the passivant has left the defect's own atoms, and bonds to O127. Bare: In HSE06's charge −3 a neighbouring Zn has moved into the vacant site and left its own, which makes another defect. So a level between such a charge and another joins two different defects. Bare: In HSE06 these atoms have left their sites in the clean stack, by up to 5.2 Å: in charge +2, O107, O194 and O200; in charge +1 and −2, O107 and O194; in charge 0, O107; in charge −4, Zn56, O107 and O194. The energies and levels of such a charge include that rearrangement. Bare: In charge −2 the atoms ended in different forms in HSE06 and r²SCAN, so part of their difference is one of structure. Bare: In HSE06's charge −2, −3 and −4 the stack has rebonded well beyond the defect, and an atom over 5 Å away has moved by over 1 Å. Its energy and levels include that rearrangement. Bare: In HSE06 the far atoms' potential fits the model of charge −3 and −4 poorly, so its correction is less sure. With the passivant: In HSE06's charge −2 and −3 a neighbouring Zn has moved into the vacant site and left its own, which makes another defect. So a level between such a charge and another joins two different defects. With the passivant: In HSE06 these atoms have left their sites in the clean stack, by up to 5.2 Å: in charge +3, O107, O194 and O200; in charge +2, +1 and −1, O107 and O194; in charge 0, O107; in charge −2 and −3, O107, O202 and O245. The energies and levels of such a charge include that rearrangement. With the passivant: In HSE06's charge −1 the stack has rebonded well beyond the defect, and an atom over 5 Å away has moved by over 1 Å. Its energy and levels include that rearrangement. With the passivant: In HSE06 the far atoms' potential fits the model of charge −2 and −3 poorly, so its correction is less sure.", "HSE06": -0.11, "HISS": 0.29, "TASK": -1.51, "r²SCAN": -0.87}, {"member": "2 H", "note": "In HSE06 these two charges are never the lowest together. Bare: In HSE06's charge −3 a neighbouring Zn has moved into the vacant site and left its own, which makes another defect. So a level between such a charge and another joins two different defects. Bare: In HSE06 these atoms have left their sites in the clean stack, by up to 5.2 Å: in charge +2, O107, O194 and O200; in charge +1 and −2, O107 and O194; in charge 0, O107; in charge −4, Zn56, O107 and O194. The energies and levels of such a charge include that rearrangement. Bare: In charge −2 the atoms ended in different forms in HSE06 and r²SCAN, so part of their difference is one of structure. Bare: In HSE06's charge −2, −3 and −4 the stack has rebonded well beyond the defect, and an atom over 5 Å away has moved by over 1 Å. Its energy and levels include that rearrangement. Bare: In HSE06 the far atoms' potential fits the model of charge −3 and −4 poorly, so its correction is less sure. With the passivant: In HSE06 these atoms have left their sites in the clean stack, by up to 5.0 Å: in charge +2, O107 and O194; in charge +1, 0 and −2, O107. The energies and levels of such a charge include that rearrangement. With the passivant: In HSE06's charge −2 the stack has rebonded well beyond the defect, and an atom over 5 Å away has moved by over 1 Å. Its energy and levels include that rearrangement. With the passivant: In HSE06 the far atoms' potential fits the model of charge −2 poorly, so its correction is less sure.", "HSE06": 1.54, "HISS": 1.95, "TASK": 1.18, "r²SCAN": 0.38}, {"member": "3 H", "note": "In HSE06 these two charges are never the lowest together. Bare: In HSE06's charge −3 a neighbouring Zn has moved into the vacant site and left its own, which makes another defect. So a level between such a charge and another joins two different defects. Bare: In HSE06 these atoms have left their sites in the clean stack, by up to 5.2 Å: in charge +2, O107, O194 and O200; in charge +1 and −2, O107 and O194; in charge 0, O107; in charge −4, Zn56, O107 and O194. The energies and levels of such a charge include that rearrangement. Bare: In charge −2 the atoms ended in different forms in HSE06 and r²SCAN, so part of their difference is one of structure. Bare: In HSE06's charge −2, −3 and −4 the stack has rebonded well beyond the defect, and an atom over 5 Å away has moved by over 1 Å. Its energy and levels include that rearrangement. Bare: In HSE06 the far atoms' potential fits the model of charge −3 and −4 poorly, so its correction is less sure. With the passivant: In HSE06 these atoms have left their sites in the clean stack, by up to 4.9 Å: in charge +3, O107 and O194; in charge +2, O107; in charge +1, In30 and O245; in charge 0, In30; in charge −1, O107 and O245. The energies and levels of such a charge include that rearrangement. With the passivant: In charge +2 the atoms ended in different forms in HSE06 and r²SCAN, so part of their difference is one of structure. With the passivant: In HSE06 the far atoms' potential fits the model of charge −1 poorly, so its correction is less sure.", "HSE06": 0.62, "HISS": 1.11, "TASK": -0.13, "r²SCAN": -0.26}, {"member": "4 H", "note": "Bare: In HSE06's charge −3 a neighbouring Zn has moved into the vacant site and left its own, which makes another defect. So a level between such a charge and another joins two different defects. Bare: In HSE06 these atoms have left their sites in the clean stack, by up to 5.2 Å: in charge +2, O107, O194 and O200; in charge +1 and −2, O107 and O194; in charge 0, O107; in charge −4, Zn56, O107 and O194. The energies and levels of such a charge include that rearrangement. Bare: In charge −2 the atoms ended in different forms in HSE06 and r²SCAN, so part of their difference is one of structure. Bare: In HSE06's charge −2, −3 and −4 the stack has rebonded well beyond the defect, and an atom over 5 Å away has moved by over 1 Å. Its energy and levels include that rearrangement. Bare: In HSE06 the far atoms' potential fits the model of charge −3 and −4 poorly, so its correction is less sure. With the passivant: In HSE06 these atoms have left their sites in the clean stack, by up to 3.1 Å: in charge +2, O107 and O194. The energies and levels of such a charge include that rearrangement. ", "HSE06": 0.62, "HISS": 1.03, "TASK": -0.85, "r²SCAN": -0.5}], "agreement": {"margin": 0.05, "HISS against HSE06": {"on_each_member's_sign": {"agree": 3, "disagree": 1}, "on_each_pair's_order": {"agree": 5, "disagree": 0, "too_close_to_tell": 1}, "mean_difference": 0.427, "mean_absolute_difference_as_percent_of_the_mean_size": 59.2, "mean_absolute_difference_in_changes_between_members_as_percent_of_their_mean_size": 5.5}, "TASK against HSE06": {"on_each_member's_sign": {"agree": 2, "disagree": 2}, "on_each_pair's_order": {"agree": 5, "disagree": 0, "too_close_to_tell": 1}, "mean_difference": -0.995, "mean_absolute_difference_as_percent_of_the_mean_size": 137.7, "mean_absolute_difference_in_changes_between_members_as_percent_of_their_mean_size": 80.4}, "r²SCAN against HSE06": {"on_each_member's_sign": {"agree": 2, "disagree": 2}, "on_each_pair's_order": {"agree": 5, "disagree": 0, "too_close_to_tell": 1}, "mean_difference": -0.98, "mean_absolute_difference_as_percent_of_the_mean_size": 135.6, "mean_absolute_difference_in_changes_between_members_as_percent_of_their_mean_size": 29.1}}}, {"quantity": "the level +1/0 with the passivant, in eV over the valence edge of amorphous InGaZnO₄", "methods_and_checks": ["Plane-wave PAW DFT, with waves that fade out about a cutoff of 510 eV and end at 561, the one k-point (¼, ¼, ¼) and 0.01 eV of Gaussian smearing. The meta-GGA r²SCAN and the screened hybrid HSE06 each relaxed all the atoms, at a fixed lattice. The learned potential PET-MAD proposed the forms. Each defect is in its lowest held charge, and a group such as OH is whole unless a note says otherwise. A layer's band edges are calculated apart, in the same functional on a k-mesh, and lined up by the potential at its inner atoms. They are the bulk material's, and lack a thin layer's confinement, though a monolayer's are those of the lone sheet. A crystal's have r²SCAN's shift from spin–orbit coupling, which nothing else has, and a glass's lie in the tails of its bands. Against 10 measured activation energies of H₂'s reaction with dangling bonds and of the H's loss, with zero-point terms, HSE06 was 0.35 eV off on average (16% of their size). That missed our marks, but beat predicting no change between like cases. The others' mean misses were: HISS 0.36 eV (17%), r²SCAN 0.39 eV (18%). At the Si and Ge of a channel, its barriers counted from H₂ in the gas were on average 0.33 eV too low (21%), and its energies to free an H atom 0.48 eV too high (18%). Some of the measured barriers count from H₂ dissolved in the oxide, which could move that first error by 0.1 eV (6%) either way. Those are all in Si, SiGe, SiC or SiO₂, and no other material's, passivant's or step's energy was checked. r²SCAN's anharmonic X–H stretches were on average 2.6% from 12 measured ones, some of them on free surfaces. That failed our check, as it did no better between like cases than predicting no change. Against 10 measured levels of dangling bonds at Si and SiC under SiO₂, HSE06 was 0.58 eV off on average (28% of the gap). That failed our check, as it did no better between like cases than predicting no change. On Si its +1/0 levels were on average 0.31 eV too low (28%), and its 0/−1 levels 0.13 eV too high (12%). On SiC those of a C adatom over a second-layer C, which may not be the measured centre, were 2.01 eV too high (62%). Against 46 measured levels of main-group defects in bulk crystals, placed in the middle of such stacks' channels, HSE06 gave a value for 43, and was 0.13 eV off on average (7% of the gap). That missed our marks, but beat predicting no change between like cases. Against 24 measured levels of transition metals placed likewise, HSE06 was 0.18 eV off on average (13% of the gap). That passed our check. Against 9 measured levels in insulators, which are less surely assigned, HSE06 gave a value for 7, and was 0.54 eV off on average (8% of the insulator's calculated gap), mostly too low. That missed our marks, but beat predicting no change between like cases. Against 36 measured valence offsets at insulators, HSE06 was 0.73 eV off on average (36% of their size), mostly too low. That missed our marks, but beat predicting no change between like cases. HSE06's isotropic hyperfine couplings were a median of 22% from 9 measured ones. That missed our marks, but beat predicting no change between like cases. For amorphous SiO₂ on amorphous InGaZnO₄, the HSE06 barrier for holes from amorphous InGaZnO₄ into amorphous SiO₂, as a mean over its interfaces, is 0.81 eV (51%) under one laboratory's measurement."], "members": [{"member": "H", "note": "In HSE06 these two charges are never the lowest together. In HSE06's charge +3 the passivant has left the defect's own atoms, and bonds to O123. In HSE06's charge −2 the passivant has left the defect's own atoms, and bonds to O127. In HSE06's charge −3 the passivant has left the defect's own atoms, and bonds to O127. Bare: In HSE06's charge −3 a neighbouring Zn has moved into the vacant site and left its own, which makes another defect. So a level between such a charge and another joins two different defects. Bare: In HSE06 these atoms have left their sites in the clean stack, by up to 5.2 Å: in charge +2, O107, O194 and O200; in charge +1 and −2, O107 and O194; in charge 0, O107; in charge −4, Zn56, O107 and O194. The energies and levels of such a charge include that rearrangement. Bare: In charge −2 the atoms ended in different forms in HSE06 and r²SCAN, so part of their difference is one of structure. Bare: In HSE06's charge −2, −3 and −4 the stack has rebonded well beyond the defect, and an atom over 5 Å away has moved by over 1 Å. Its energy and levels include that rearrangement. Bare: In HSE06 the far atoms' potential fits the model of charge −3 and −4 poorly, so its correction is less sure. With the passivant: In HSE06's charge −2 and −3 a neighbouring Zn has moved into the vacant site and left its own, which makes another defect. So a level between such a charge and another joins two different defects. With the passivant: In HSE06 these atoms have left their sites in the clean stack, by up to 5.2 Å: in charge +3, O107, O194 and O200; in charge +2, +1 and −1, O107 and O194; in charge 0, O107; in charge −2 and −3, O107, O202 and O245. The energies and levels of such a charge include that rearrangement. With the passivant: In HSE06's charge −1 the stack has rebonded well beyond the defect, and an atom over 5 Å away has moved by over 1 Å. Its energy and levels include that rearrangement. With the passivant: In HSE06 the far atoms' potential fits the model of charge −2 and −3 poorly, so its correction is less sure.", "HSE06": 2.41, "HISS": 2.86, "TASK": 2.59, "r²SCAN": 1.19}, {"member": "2 H", "note": "In HSE06 these two charges are never the lowest together. Bare: In HSE06's charge −3 a neighbouring Zn has moved into the vacant site and left its own, which makes another defect. So a level between such a charge and another joins two different defects. Bare: In HSE06 these atoms have left their sites in the clean stack, by up to 5.2 Å: in charge +2, O107, O194 and O200; in charge +1 and −2, O107 and O194; in charge 0, O107; in charge −4, Zn56, O107 and O194. The energies and levels of such a charge include that rearrangement. Bare: In charge −2 the atoms ended in different forms in HSE06 and r²SCAN, so part of their difference is one of structure. Bare: In HSE06's charge −2, −3 and −4 the stack has rebonded well beyond the defect, and an atom over 5 Å away has moved by over 1 Å. Its energy and levels include that rearrangement. Bare: In HSE06 the far atoms' potential fits the model of charge −3 and −4 poorly, so its correction is less sure. With the passivant: In HSE06 these atoms have left their sites in the clean stack, by up to 5.0 Å: in charge +2, O107 and O194; in charge +1, 0 and −2, O107. The energies and levels of such a charge include that rearrangement. With the passivant: In HSE06's charge −2 the stack has rebonded well beyond the defect, and an atom over 5 Å away has moved by over 1 Å. Its energy and levels include that rearrangement. With the passivant: In HSE06 the far atoms' potential fits the model of charge −2 poorly, so its correction is less sure.", "HSE06": 1.54, "HISS": 2.01, "TASK": 0.86, "r²SCAN": 0.57}, {"member": "3 H", "note": "Bare: In HSE06's charge −3 a neighbouring Zn has moved into the vacant site and left its own, which makes another defect. So a level between such a charge and another joins two different defects. Bare: In HSE06 these atoms have left their sites in the clean stack, by up to 5.2 Å: in charge +2, O107, O194 and O200; in charge +1 and −2, O107 and O194; in charge 0, O107; in charge −4, Zn56, O107 and O194. The energies and levels of such a charge include that rearrangement. Bare: In charge −2 the atoms ended in different forms in HSE06 and r²SCAN, so part of their difference is one of structure. Bare: In HSE06's charge −2, −3 and −4 the stack has rebonded well beyond the defect, and an atom over 5 Å away has moved by over 1 Å. Its energy and levels include that rearrangement. Bare: In HSE06 the far atoms' potential fits the model of charge −3 and −4 poorly, so its correction is less sure. With the passivant: In HSE06 these atoms have left their sites in the clean stack, by up to 4.9 Å: in charge +3, O107 and O194; in charge +2, O107; in charge +1, In30 and O245; in charge 0, In30; in charge −1, O107 and O245. The energies and levels of such a charge include that rearrangement. With the passivant: In charge +2 the atoms ended in different forms in HSE06 and r²SCAN, so part of their difference is one of structure. With the passivant: In HSE06 the far atoms' potential fits the model of charge −1 poorly, so its correction is less sure.", "HSE06": 1.38, "HISS": 1.63, "TASK": 0.2, "r²SCAN": 0.31}, {"member": "4 H", "note": "Bare: In HSE06's charge −3 a neighbouring Zn has moved into the vacant site and left its own, which makes another defect. So a level between such a charge and another joins two different defects. Bare: In HSE06 these atoms have left their sites in the clean stack, by up to 5.2 Å: in charge +2, O107, O194 and O200; in charge +1 and −2, O107 and O194; in charge 0, O107; in charge −4, Zn56, O107 and O194. The energies and levels of such a charge include that rearrangement. Bare: In charge −2 the atoms ended in different forms in HSE06 and r²SCAN, so part of their difference is one of structure. Bare: In HSE06's charge −2, −3 and −4 the stack has rebonded well beyond the defect, and an atom over 5 Å away has moved by over 1 Å. Its energy and levels include that rearrangement. Bare: In HSE06 the far atoms' potential fits the model of charge −3 and −4 poorly, so its correction is less sure. With the passivant: In HSE06 these atoms have left their sites in the clean stack, by up to 3.1 Å: in charge +2, O107 and O194. The energies and levels of such a charge include that rearrangement. ", "HSE06": 0.86, "HISS": 1.27, "TASK": -0.04, "r²SCAN": 0.1}], "agreement": {"margin": 0.05, "HISS against HSE06": {"on_each_member's_sign": {"agree": 4, "disagree": 0}, "on_each_pair's_order": {"agree": 6, "disagree": 0}, "mean_difference": 0.395, "mean_absolute_difference_as_percent_of_the_mean_size": 25.5, "mean_absolute_difference_in_changes_between_members_as_percent_of_their_mean_size": 14.6}, "TASK against HSE06": {"on_each_member's_sign": {"agree": 3, "disagree": 0, "too_close_to_tell": 1}, "on_each_pair's_order": {"agree": 6, "disagree": 0}, "mean_difference": -0.645, "mean_absolute_difference_as_percent_of_the_mean_size": 47.5, "mean_absolute_difference_in_changes_between_members_as_percent_of_their_mean_size": 89.4}, "r²SCAN against HSE06": {"on_each_member's_sign": {"agree": 4, "disagree": 0}, "on_each_pair's_order": {"agree": 6, "disagree": 0}, "mean_difference": -1.01, "mean_absolute_difference_as_percent_of_the_mean_size": 64.9, "mean_absolute_difference_in_changes_between_members_as_percent_of_their_mean_size": 30.8}}}, {"quantity": "the level 0/−1 with the passivant, in eV over the valence edge of amorphous InGaZnO₄", "methods_and_checks": ["Plane-wave PAW DFT, with waves that fade out about a cutoff of 510 eV and end at 561, the one k-point (¼, ¼, ¼) and 0.01 eV of Gaussian smearing. The meta-GGA r²SCAN and the screened hybrid HSE06 each relaxed all the atoms, at a fixed lattice. The learned potential PET-MAD proposed the forms. Each defect is in its lowest held charge, and a group such as OH is whole unless a note says otherwise. A layer's band edges are calculated apart, in the same functional on a k-mesh, and lined up by the potential at its inner atoms. They are the bulk material's, and lack a thin layer's confinement, though a monolayer's are those of the lone sheet. A crystal's have r²SCAN's shift from spin–orbit coupling, which nothing else has, and a glass's lie in the tails of its bands. Against 10 measured activation energies of H₂'s reaction with dangling bonds and of the H's loss, with zero-point terms, HSE06 was 0.35 eV off on average (16% of their size). That missed our marks, but beat predicting no change between like cases. The others' mean misses were: HISS 0.36 eV (17%), r²SCAN 0.39 eV (18%). At the Si and Ge of a channel, its barriers counted from H₂ in the gas were on average 0.33 eV too low (21%), and its energies to free an H atom 0.48 eV too high (18%). Some of the measured barriers count from H₂ dissolved in the oxide, which could move that first error by 0.1 eV (6%) either way. Those are all in Si, SiGe, SiC or SiO₂, and no other material's, passivant's or step's energy was checked. r²SCAN's anharmonic X–H stretches were on average 2.6% from 12 measured ones, some of them on free surfaces. That failed our check, as it did no better between like cases than predicting no change. Against 10 measured levels of dangling bonds at Si and SiC under SiO₂, HSE06 was 0.58 eV off on average (28% of the gap). That failed our check, as it did no better between like cases than predicting no change. On Si its +1/0 levels were on average 0.31 eV too low (28%), and its 0/−1 levels 0.13 eV too high (12%). On SiC those of a C adatom over a second-layer C, which may not be the measured centre, were 2.01 eV too high (62%). Against 46 measured levels of main-group defects in bulk crystals, placed in the middle of such stacks' channels, HSE06 gave a value for 43, and was 0.13 eV off on average (7% of the gap). That missed our marks, but beat predicting no change between like cases. Against 24 measured levels of transition metals placed likewise, HSE06 was 0.18 eV off on average (13% of the gap). That passed our check. Against 9 measured levels in insulators, which are less surely assigned, HSE06 gave a value for 7, and was 0.54 eV off on average (8% of the insulator's calculated gap), mostly too low. That missed our marks, but beat predicting no change between like cases. Against 36 measured valence offsets at insulators, HSE06 was 0.73 eV off on average (36% of their size), mostly too low. That missed our marks, but beat predicting no change between like cases. HSE06's isotropic hyperfine couplings were a median of 22% from 9 measured ones. That missed our marks, but beat predicting no change between like cases. For amorphous SiO₂ on amorphous InGaZnO₄, the HSE06 barrier for holes from amorphous InGaZnO₄ into amorphous SiO₂, as a mean over its interfaces, is 0.81 eV (51%) under one laboratory's measurement."], "members": [{"member": "H", "note": "In HSE06 these two charges are never the lowest together. In HSE06's charge +3 the passivant has left the defect's own atoms, and bonds to O123. In HSE06's charge −2 the passivant has left the defect's own atoms, and bonds to O127. In HSE06's charge −3 the passivant has left the defect's own atoms, and bonds to O127. Bare: In HSE06's charge −3 a neighbouring Zn has moved into the vacant site and left its own, which makes another defect. So a level between such a charge and another joins two different defects. Bare: In HSE06 these atoms have left their sites in the clean stack, by up to 5.2 Å: in charge +2, O107, O194 and O200; in charge +1 and −2, O107 and O194; in charge 0, O107; in charge −4, Zn56, O107 and O194. The energies and levels of such a charge include that rearrangement. Bare: In charge −2 the atoms ended in different forms in HSE06 and r²SCAN, so part of their difference is one of structure. Bare: In HSE06's charge −2, −3 and −4 the stack has rebonded well beyond the defect, and an atom over 5 Å away has moved by over 1 Å. Its energy and levels include that rearrangement. Bare: In HSE06 the far atoms' potential fits the model of charge −3 and −4 poorly, so its correction is less sure. With the passivant: In HSE06's charge −2 and −3 a neighbouring Zn has moved into the vacant site and left its own, which makes another defect. So a level between such a charge and another joins two different defects. With the passivant: In HSE06 these atoms have left their sites in the clean stack, by up to 5.2 Å: in charge +3, O107, O194 and O200; in charge +2, +1 and −1, O107 and O194; in charge 0, O107; in charge −2 and −3, O107, O202 and O245. The energies and levels of such a charge include that rearrangement. With the passivant: In HSE06's charge −1 the stack has rebonded well beyond the defect, and an atom over 5 Å away has moved by over 1 Å. Its energy and levels include that rearrangement. With the passivant: In HSE06 the far atoms' potential fits the model of charge −2 and −3 poorly, so its correction is less sure."}, {"member": "3 H", "note": "Bare: In HSE06's charge −3 a neighbouring Zn has moved into the vacant site and left its own, which makes another defect. So a level between such a charge and another joins two different defects. Bare: In HSE06 these atoms have left their sites in the clean stack, by up to 5.2 Å: in charge +2, O107, O194 and O200; in charge +1 and −2, O107 and O194; in charge 0, O107; in charge −4, Zn56, O107 and O194. The energies and levels of such a charge include that rearrangement. Bare: In charge −2 the atoms ended in different forms in HSE06 and r²SCAN, so part of their difference is one of structure. Bare: In HSE06's charge −2, −3 and −4 the stack has rebonded well beyond the defect, and an atom over 5 Å away has moved by over 1 Å. Its energy and levels include that rearrangement. Bare: In HSE06 the far atoms' potential fits the model of charge −3 and −4 poorly, so its correction is less sure. With the passivant: In HSE06 these atoms have left their sites in the clean stack, by up to 4.9 Å: in charge +3, O107 and O194; in charge +2, O107; in charge +1, In30 and O245; in charge 0, In30; in charge −1, O107 and O245. The energies and levels of such a charge include that rearrangement. With the passivant: In charge +2 the atoms ended in different forms in HSE06 and r²SCAN, so part of their difference is one of structure. With the passivant: In HSE06 the far atoms' potential fits the model of charge −1 poorly, so its correction is less sure.", "HSE06": 1.42, "HISS": 2.11, "TASK": 0.47, "r²SCAN": 0.59}]}]}